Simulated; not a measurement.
{"formula": "CaZrFe4Si4", "space_group": "P4/mmm", "property": "magnetic ordering temperature, exchange couplings and magnons", "method": {"name": "r²SCAN linear response, with a classical Monte Carlo", "program": "The DFT code and UppASD 6.0.2"}, "notes": ["These values belong to the calculated collinear order, which may well not be the real one, and another order would have others.", "The spins are turned slightly, with all the electrons free to relax, and the energy is mapped on E = −Σ J e·e over pairs of unit vectors, so a positive J favours parallel spins.", "The response is on a k-mesh of 845 points, with 112 empty bands and a smearing of 0.1 eV.", "The model leaves out anisotropy, which can hold a collinear order against a small gain.", "The Curie–Weiss temperature is much rougher than an ordering temperature, and can have the wrong sign where couplings compete.", "A coupling's neighbours are the number of such pairs that an atom of its first site has, on average.", "The remaining notes are on the crystal's structure and ground state.", "r²SCAN puts the magnetic metals Cr, Fe and Co too low in energy beside many of their compounds, so one that has been made can seem unstable, most of all where that element is among its competing phases.", "r²SCAN can give a metal moments that are too large, or that the real one lacks, and can choose the wrong order."], "caution": "Some of these results are doubtful; see the notes after them.", "values": {"curie_temperature_K": null, "mean_field_temperature_K": null, "curie_weiss_temperature_K": 1490, "model_keeps_the_order": false, "magnon_bandwidth_meV": null, "mean_spins_with_what_they_induce_μB": {"Fe": 2.45}, "chief_couplings": [{"pair": "Fe–Fe", "distance_Å": 2.67, "neighbours": 4, "J_meV": 95.5}, {"pair": "Fe–Fe", "distance_Å": 3.78, "neighbours": 2, "J_meV": -14.7}, {"pair": "Fe–Fe", "distance_Å": 3.78, "neighbours": 2, "J_meV": 9.4}, {"pair": "Fe–Fe", "distance_Å": 5.15, "neighbours": 1, "J_meV": 9.0}, {"pair": "Fe–Fe", "distance_Å": 5.8, "neighbours": 4, "J_meV": -12.4}, {"pair": "Fe–Fe", "distance_Å": 6.38, "neighbours": 2, "J_meV": 16.2}, {"pair": "Fe–Fe", "distance_Å": 6.38, "neighbours": 2, "J_meV": 8.6}, {"pair": "Fe–Fe", "distance_Å": 6.56, "neighbours": 2, "J_meV": 6.2}, {"pair": "Fe–Fe", "distance_Å": 6.56, "neighbours": 2, "J_meV": 3.4}]}, "structure": {"cell": {"a": 3.777, "c": 10.511}, "sites": [["Ca", "1a", 0, 0, 0], ["Zr", "1d", 0.5, 0.5, 0.5], ["Fe", "4i", 0, 0.5, 0.2553], ["Si", "2g", 0, 0, 0.3902], ["Si", "2h", 0.5, 0.5, 0.1169]], "relaxed_in": "r²SCAN", "starting_structure": "a calculated one, made by putting other elements into a structure from the Materials Project or the Crystallography Open Database and relaxing it with the learned potential PET-OMat"}, "ground_state": {"method": "r²SCAN", "program": "dft", "energy_above_hull_meV_per_atom": 32, "magnetic_order": "ferromagnetic"}, "notes_on_the_results": {"notes": ["In this calculation it is a metal.", "All of one atom's couplings add up to: Fe +385 meV. The model fades them out between 7 and 14 Å, and each sum is of the faded ones, though the chief couplings are given whole.", "Cooled in UppASD, the model ends in another collinear order, 2.4 meV per spin below this order. That gain is 1.2% of the cooled state's energy. In that state the Fe–Fe pairs at 5.80 Å that are parallel in this order have a mean cosine of −1.00, and the Fe–Fe pairs at 6.38 Å that are parallel in this order have a mean cosine of −1.00.", "In a classical Monte Carlo (UppASD) the cooled state orders at 852 K, against 1510 K in mean field. Since that state isn't the collinear order that was calculated, neither of its temperatures is given as a value. Couplings from small turns may not hold so far from the calculated order, so they suggest only that turning some spins would lower it."]}, "run_times": {"this_property": ["r²SCAN single point (10 atoms, 100 k-points, spin-polarised, light settings): 9 s on 4 vCPUs (AMD EPYC).", "r²SCAN single point with exchange couplings (10 atoms, 845 k-points, spin-polarised): 24 min on 16 vCPUs (AMD EPYC).", "UppASD, classical Heisenberg Monte Carlo temperature scan with the model's ground state (4 spins and 600 couplings per cell, supercells of some thousands of spins): 1.8 min on 16 vCPUs (AMD EPYC).", "Together these used 7.0 vCPU-hours."]}}